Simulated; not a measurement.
{"formula": "AgCuPO4", "space_group": "I-4", "property": "band gap", "method": {"name": "HSE06, without phonons or spin–orbit coupling", "program": "dft", "known_error": "In our tests on nine magnetic oxides of copper, HSE06's gap was always wider than the measured one, by 1.4 eV on average."}, "notes": ["Whether the gap is direct is judged in the zone of the magnetic cell, which is 4 times as large as the crystal's primitive cell and folds its bands.", "Excitations within a partly filled d shell can absorb light far below this gap.", "The remaining notes are on the crystal's structure and ground state.", "r²SCAN binds monovalent Cu in oxides too weakly against divalent Cu and the metal, by about 0.1 eV for each Cu atom in our test against measurement. So it makes Cu₂O unstable against CuO and Cu, though the real one is stable.", "r²SCAN can choose the wrong magnetic order, or give one to a crystal that really has none."], "caution": "The crystal's structure or ground state is in some doubt; see the notes after the results.", "structure": {"cell": {"a": 5.528, "c": 5.864}, "sites": [["Ag", "2a", 0, 0, 0], ["Cu", "2b", 0, 0, 0.5], ["P", "2c", 0, 0.5, 0.25], ["O", "8g", 0.1309, 0.3091, 0.3984]], "relaxed_in": "r²SCAN", "starting_structure": "a calculated one from the Alexandria database"}, "values": {"band_gap_eV": 2.69, "gap_type": "indirect, but nearly direct", "least_direct_gap_eV": 2.72, "sizes_of_the_largest_moments_within_atomic_spheres_μB": {"Cu": 0.78}}, "ground_state": {"method": "r²SCAN", "program": "dft", "energy_above_hull_meV_per_atom": 31, "band_gap_eV": 0.68, "magnetic_order": "antiferromagnetic"}, "notes_on_the_results": {"notes": ["The remaining notes are on the crystal's structure and ground state.", "Another structure of this formula, a measured one (COD 4332531) in space group P2_1/c, lies 28 meV per atom below the crystal."]}, "run_times": {"this_property": ["HSE06 single point with band energies (28 atoms, 3×3×3 k-mesh, bands at 6 k-points, spin-polarised): 1.9 min on 16 vCPUs (AMD EPYC)."]}}